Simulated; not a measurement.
{"formula": "Y2Ni5Si3", "space_group": "Ibam", "property": "Bader charges", "method": {"name": "r²SCAN, with Bader's analysis of the density", "program": "our DFT code", "known_error": "In our tests on over 100 crystals, our DFT code's and VASP's mean charges of an element differed by 0.01 e in the median, and by about 0.3 e at most, in perchlorates, where our DFT code's match a calculation with all the electrons."}, "notes": ["Sites are numbered by element in the order of the structure's list, and are given only where an element's atoms differ by 0.05 e or more.", "A Bader charge is not an oxidation state: in a salt it's usually smaller, and in an alloy it also counts how the atoms share the space.", "Our own script averages the atoms' charges, and gives any maximum of the density on a bond between two like atoms of a non-metal or metalloid to those atoms.", "Electrons between the atoms, as in an electride, count as an atom's unless the density has a maximum there."], "caution": "The crystal's structure or ground state is in some doubt; see the notes after the results.", "structure": {"cell": {"a": 9.4, "b": 11.296, "c": 5.507}, "sites": [["Y", "8j", 0.2444, 0.3722, 0], ["Ni", "4a", 0, 0, 0.25], ["Ni", "8g", 0, 0.2329, 0.25], ["Ni", "8j", 0.1229, 0.6233, 0], ["Si", "4b", 0.5, 0, 0.25], ["Si", "8j", 0.1354, 0.1188, 0]], "relaxed_in": "r²SCAN", "starting_structure": "a calculated one from the Alexandria database"}, "values": {"mean_charges_e": {"Y": 1.76, "Ni": -0.69, "Si": -0.03}, "charges_of_unlike_sites_e": {"Ni1": -0.58, "Ni2": -0.54, "Ni3": -0.89, "Si1": 0.11, "Si2": -0.1}, "mean_basin_volumes_Å3": {"Y": 14.2, "Ni": 14.7, "Si": 14.8}}, "ground_state": {"method": "r²SCAN", "program": "our DFT code", "energy_above_hull_meV_per_atom": 42, "magnetic_order": "antiferromagnetic", "kind_of_order_is_decided_in_this_method": false}, "notes_on_the_results": {"notes": ["The remaining notes are on the crystal's structure and ground state.", "The magnetic order is undecided, since the lowest states are too close to rank with confidence. Only some starts reach its moments, and DFT often gives such a metal moments that the real one lacks, so this one's may not be real."]}, "run_times": {"this_property": ["Our DFT code, r²SCAN single point with Bader charges (40 atoms, 180 k-points, spin-polarised): 9.3 min on 16 vCPUs (AMD EPYC)."]}}